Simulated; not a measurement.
{"formula": "Hf4Fe3Rh", "space_group": "Pmmm", "property": "magnetic moments under pressure", "method": {"name": "r²SCAN, from cells of slightly less and more volume with the shape and atoms relaxed, at 0 K", "program": "dft", "known_error": "In our tests of r²SCAN on three strongly magnetic metals, the net moment's fall with pressure was within 12% of the measured one in two of them, but three times too small in YFe₂, and in 29 crystals whose d ln m/d ln V was 1 or more, another meta-GGA found no magnetic order in half, and typically differed by a factor of two in the rest."}, "notes": ["The values leave out spin–orbit coupling.", "The remaining notes are on the crystal's structure and ground state.", "r²SCAN puts the magnetic metals Cr, Fe and Co too low in energy beside many of their compounds, so one that has been made can seem unstable, most of all where that element is among its competing phases.", "r²SCAN can give a metal moments that are too large, or that the real one lacks, and can choose the wrong order."], "caution": "The crystal's structure or ground state is in some doubt; see the notes after the results.", "structure": {"cell": {"a": 3.2, "b": 4.479, "c": 8.93}, "sites": [["Hf", "1a", 0, 0, 0], ["Hf", "1c", 0, 0, 0.5], ["Hf", "2r", 0, 0.5, 0.2416], ["Fe", "1f", 0.5, 0.5, 0], ["Fe", "2s", 0.5, 0, 0.251], ["Rh", "1h", 0.5, 0.5, 0.5]], "relaxed_in": "r²SCAN", "starting_structure": "a calculated one from the Alexandria database"}, "values": {"log_moment_slope_with_log_volume": 2.45, "hydrostatic_bulk_modulus_GPa": 164}, "ground_state": {"method": "r²SCAN", "program": "dft", "energy_above_hull_meV_per_atom": 45, "magnetic_order": "antiferromagnetic"}, "notes_on_the_results": {"notes": ["With 2% less and more volume (steps of 0.02 in ln V), and the shape and atoms relaxed, in the same magnetic order, the pressure changes by +3.44 and −3.14 GPa, which is a bulk modulus of 164 GPa. Each 1% of volume changes a by 0.33%, b by 0.33% and c by 0.34%.", "The integral of the spin density's size, which is 0.64 μB per atom, changes by −4.77% when squeezed and by +5.01% when stretched, so d ln m/d ln V is 2.45.", "The remaining notes are on the crystal's structure and ground state.", "In its magnetic order, a distortion strains the crystal by up to 0.9%, which is averaged out in the structure that is given."]}, "run_times": {"this_property": ["r²SCAN relaxation in a fixed cell, 7 runs (16 atoms, 352 k-points, spin-polarised): from 94 s (2 steps) to 3.9 min (3 steps) on 16 vCPUs, summing to 16 min."]}}